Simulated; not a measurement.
{"formula": "LaPt2Au10", "space_group": "Fmmm", "property": "plasma frequency and Fermi velocity", "method": {"name": "r²SCAN", "program": "The DFT code and BoltzTraP2 26.3.1", "known_error": "In our tests on 28 metals, its plasma frequencies missed the measured ones by 13% in the median and were mostly too high, most of all in the magnets Fe and FeSn, at 1.7 and 2.6 times the measured."}, "notes": ["BoltzTraP2 interpolated the bands from 1057 irreducible k-points. The sums over the Fermi surface are at 300 K, without spin–orbit coupling. The plasma frequency is Drude's, unscreened. All electrons are taken to have one mean free path λ, which isn't calculated. Correlations that make electrons heavier are left out."], "structure": {"cell": {"a": 5.667, "b": 12.981, "c": 13.391}, "sites": [["La", "4a", 0, 0, 0], ["Pt", "8e", 0.25, 0.25, 0], ["Au", "8d", 0.25, 0, 0.25], ["Au", "16m", 0, 0.1087, 0.3926], ["Au", "16m", 0, 0.1741, 0.1682]], "relaxed_in": "r²SCAN", "starting_structure": "a calculated one from the Alexandria database"}, "values": {"plasma_frequency_eV": 4.53, "rms_fermi_velocity_1e5_m_per_s": 6.71, "resistivity_times_mean_free_path_1e-16_ohm_m2": 17.2, "lowest_plasma_frequency_eV": 3.55, "highest_plasma_frequency_eV": 5.23, "resistivity_times_mean_free_path_along_best_axis_1e-16_ohm_m2": 13.2, "resistivity_times_mean_free_path_along_worst_axis_1e-16_ohm_m2": 25.7}, "ground_state": {"method": "r²SCAN", "program": "dft", "energy_above_hull_meV_per_atom": 50, "magnetic_order": "none"}, "notes_on_the_results": {"notes": ["The plasma frequency is 5.23 eV along c, 4.65 along b and 3.55 along a, with a root mean square of 4.53. On their own k-mesh, these sums have 0.33 states per eV and atom at the Fermi level.", "The resistivity times λ is 13.2 × 10⁻¹⁶ Ω m² along c, 16.6 along b and 25.7 along a, with a harmonic mean of 17.2."]}, "run_times": {"this_property": ["r²SCAN single point with band energies, 8 runs (13 atoms, 180 k-points): from 14 s (bands at 69 k-points) to 76 s (bands at 528 k-points) on 16 vCPUs, summing to 3.9 min.", "BoltzTraP2, band interpolation and Boltzmann transport, 4 runs (13 atoms, 5 bands): from 6 s (69 irreducible k-points) to 13 s (1,057 irreducible k-points) on 4 vCPUs (AMD EPYC), summing to 37 s.", "Together these used 65 vCPU-minutes."]}}